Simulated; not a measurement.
{"film": "amorphous In–Ga–Zn oxide (In:Ga:Zn = 3:1:1)", "defect": "one added H", "method": "Plane-wave PAW DFT in VASP 6.6.1, with the potentials In_d, Ga_d_GW, Zn, O and H, at 450 eV, in a periodic amorphous cell of about 72 metal atoms, made self-consistent at the one k-point (¼, ¼, ¼). Each run begins with a rough one in PBEsol, which in a charged cell gives a BRMIX warning, as it starts from neutral atoms. Every run is a single point at a structure that r²SCAN relaxed in our DFT code, in a cell that a learned potential had quenched. A defect's structure is a minimum from a search about one site. It needn't be the lowest there, nor its charge the stable one. The cell has one defect for about 100 O, and a uniform background cancels any charge. Its O are matched to the perfect film's by the least movement, which also names any vacant site, and a distance from the defect is from the nearest of that site and its H. r²SCAN and LAK are meta-GGAs, and HSE06 is a screened hybrid. A quadrupole coupling, as NMR sees it, is C_Q = eQV_zz/h, where V_zz is the largest principal value in size of the electric field gradient at the nucleus, with the atoms at rest and no spin. η is that tensor's asymmetry, from 0 to 1, and near 1 the sign of C_Q means little. Q is 2.85783 for ²H, −25.58 for ¹⁷O, 772 for ¹¹⁵In, 107 for ⁷¹Ga and 122 for ⁶⁷Zn, in mb (Pyykkö, Mol. Phys. 116, 1328, 2018), the last good to 8%. The cores are frozen, so their polarisation is left out. The atoms described are any H, any hydroxyl's O, the nearest metal to any H on metal and, where electrons are trapped, the nearby metal or pair of metals whose spheres gain most s electrons in r²SCAN. Beside an H, those must also match the metals that hold the electrons in our DFT code. If that leaves no O or no metal, the most changed one is added, which is that within 4 Å whose 1s level the defect moves most, up or down. In, Ga and Zn count as bonded to O within 2.65, 2.35 and 2.5 Å, and to H within 2.45, 2.2 and 2.25, and H to O within 1.3.", "film's_making": "The film is modelled by 8 cubic, periodic and stoichiometric cells of 168 atoms, with no surface and no hydrogen of their own. A learned potential cooled each from a melt, at 10 K/ps from 1,900 to 700 K, at no pressure. r²SCAN relaxed the cells to zero pressure, though a cube keeps a shear stress of about 1 GPa, and aged them: it put a vacancy (neutral, and +2) or a proton at each O, or a hydride beside each metal atom, relaxed, undid that and relaxed again, and kept any form that was over 0.04 eV lower with no O–O or metal–metal bond. A wider search can still find lower ones. A sputtered or ALD film isn't made so, and its structure may differ.", "known_errors": "Against PySCF's r²SCAN with all electrons in 11 small molecules, the gradients at In, Ga and Zn were on average 10 to 12% too small with the usual potentials, and 2 to 4% with semicore ones, which free the next s and p shells. With either they were about 4% too small at O, and 3% too large at H. In four cells of amorphous InGaZnO₄, semicore potentials raised In's by 10%, Ga's by 9% and Zn's by 4%. No value here is corrected for that. In five defects' cells with the usual potentials, a cutoff of 600 eV or four k-points moved an element's in r²SCAN by under 1% on average. No larger cell was tried, and no second code has repeated a film.", "lab_check": "Against seven measured couplings of Zn, Ga and O in crystalline oxides and hydroxides, r²SCAN's median miss was 20%, which misses our bar of 15%, LAK's 20% and HSE06's 18%. r²SCAN's were 20 to 26% too small at three Ga, 43% at the one Zn, and up to 17% too large at three O. With semicore potentials, which we tried afterwards, its median miss was 18%. We found none at In or H, or in a film.", "series": "Quadrupole couplings: added H atoms in amorphous In–Ga–Zn oxide (In:Ga:Zn = 3:1:1)", "cell": {"name": "cell 3, site 118", "atoms_with_no_defect": "In42 Ga14 Zn14 O98", "side_Å": 13.0, "film's_density_g/cm³": 6.27}, "charge": "−1", "hydrogen_is": "H on metal", "atoms_within_4_Å_of_the_defect_or_described_below,_by_their_numbers_in_this_cell,_xyz_in_Å": "H 168: 0.00 0.00 0.00; Zn 69: 1.53 -0.69 0.09; In 22: -0.74 -0.54 1.70; O 80: 0.36 1.96 -0.90; Zn 57: -1.37 -1.55 -1.40; O 131: -1.12 -2.19 0.42; O 118: 1.39 -0.89 2.06; O 119: -0.11 -0.67 -2.81; O 150: 2.74 0.50 -0.82; Ga 43: 2.06 2.13 -0.38; O 143: -2.67 0.32 1.33; O 130: 1.64 -2.56 -0.60; In 28: -0.75 1.48 -2.62; O 87: -0.41 1.29 2.98; O 106: -2.91 -0.40 -1.75; Zn 64: -0.73 3.34 -0.29; Ga 46: 0.21 -3.42 0.38; O 83: 2.28 2.22 1.48; In 11: 1.55 -2.02 -2.98; O 108: -2.05 2.91 -1.69; In 35: -2.29 2.23 2.33; Ga 42: 1.22 2.19 3.07", "about_this_form": ["This form came from a search for H on metal, which usually isn't the lowest at this charge: in r²SCAN a hydroxyl beside a metal–metal bond is often lower."], "nuclei": [{"nucleus": "²H of atom 168", "is": "an H on metal", "neighbours_(and_how_many_O_each_metal_has)": "Zn at 1.68 Å (3 O), In at 1.94 Å (5 O); nearest O at 2.19 and 2.50 Å", "C_Q_MHz": {"r²SCAN": 0.036, "LAK": -0.037, "HSE06": 0.038}, "η": {"r²SCAN": 0.99, "LAK": 1.0, "HSE06": 0.96}}, {"nucleus": "¹⁷O of atom 131", "is": "the most changed O within 4 Å", "neighbours_(and_how_many_O_each_metal_has)": "Ga at 1.82 Å (4 O), Zn at 1.94 Å (4 O), In at 2.13 Å (5 O)", "from_the_defect_Å": 2.5, "in_the_perfect_film": "Ga at 1.87 Å (4 O), Zn at 1.92 Å (4 O), In at 2.10 Å (5 O), Zn at 2.31 Å (4 O)", "moved_from_there_Å": 0.83, "in_the_perfect_film_in_r²SCAN": {"C_Q_MHz": 3.56, "η": 0.33}, "C_Q_MHz": {"r²SCAN": 4.98, "LAK": 4.68, "HSE06": 5.06}, "η": {"r²SCAN": 0.16, "LAK": 0.15, "HSE06": 0.16}}, {"nucleus": "⁶⁷Zn of atom 69", "is": "the nearest metal to an H on metal", "neighbours": "O at 1.92, 1.98 and 2.00 Å; H at 1.68 Å; nearest metal In at 2.79 Å", "from_the_defect_Å": 1.68, "in_the_perfect_film": "O at 1.91, 1.91, 1.98 and 2.31 Å; nearest metal Ga at 2.84 Å", "moved_from_there_Å": 0.23, "in_the_perfect_film_in_r²SCAN": {"C_Q_MHz": 39.8, "η": 0.15}, "C_Q_MHz": {"r²SCAN": 12.6, "LAK": 12.8, "HSE06": -12.6}, "η": {"r²SCAN": 0.96, "LAK": 0.95, "HSE06": 0.99}}], "other_atoms_within_4_Å": {"columns": "the atom (and its neighbours), its distance from the defect in Å, C_Q in MHz in the perfect film in r²SCAN, the same here in r²SCAN, LAK and HSE06, and η here in r²SCAN", "rows": ["In 22 (5 O and 1 H, was 5 O) 1.94 334 130 127 136 0.20", "O 80 (InGaZn) 2.19 -3.14 5.07 4.91 5.24 0.84", "Zn 57 (4 O) 2.50 -11.7 -17.9 -18.2 -18.6 0.48", "O 118 (InZn3, was InZn2) 2.64 4.94 4.15 3.95 4.27 0.12", "O 119 (In3Zn) 2.89 3.26 3.72 3.48 3.89 0.45", "O 150 (Ga2Zn) 2.90 4.56 4.61 4.25 4.76 0.49", "Ga 43 (4 O) 2.98 -11.5 11.2 11.2 11.8 0.55", "O 143 (In3Zn) 3.00 -2.60 -1.88 -1.70 -1.98 0.55", "O 130 (In2GaZn) 3.10 1.94 2.14 2.03 2.26 0.43", "In 28 (5 O) 3.10 -192 -242 -240 -256 0.47", "O 87 (In3Ga) 3.27 2.31 -2.55 -2.42 -2.66 0.90", "O 106 (InZn2) 3.42 3.20 3.04 2.79 3.18 0.12", "Zn 64 (4 O) 3.43 20.3 -23.1 -23.3 -24.4 0.72", "Ga 46 (4 O) 3.45 16.6 15.9 16.0 16.7 0.30", "O 83 (Ga3) 3.51 6.29 6.08 5.66 6.27 0.09", "In 11 (5 O) 3.92 -395 -376 -373 -401 0.59", "O 108 (In2Zn2) 3.94 -2.39 -2.29 -2.13 -2.45 0.53", "In 35 (6 O) 3.96 -188 -179 -177 -189 0.16", "Ga 42 (4 O) 3.96 -15.5 15.3 15.4 15.9 0.86"]}, "run_times": ["r²SCAN ground state, with core levels and field gradients, in VASP, 2 runs (168 to 169 atoms): 531 to 734 s each on 16 vCPUs (AMD EPYC, Intel Xeon).", "LAK ground state, with core levels and field gradients, in VASP (169 atoms): 1,206 s on 16 vCPUs (Intel Xeon).", "HSE06 ground state, with core levels and field gradients, in VASP (169 atoms): 3,896 s on 16 vCPUs (AMD EPYC)."]}